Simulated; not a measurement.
{"material": "amorphous Sn₇₈Ge₂₂ oxide", "nominal_atomic_percent": {"Ge": 7.33, "O": 66.67, "Sn": 26.0}, "how_its_cells_were_made": "The learned potential PET-MAD-S 1.6 cooled 6 melts of about 100 atoms (starting temperature 3200 to 3600 K) at 71 to 80 K/ps, with its pressure corrected to DFT's, to 45% of their starting temperature, and then to 300 K in a few ps. VASP, in r²SCAN+rVV10 without spin, then relaxed each glass's atoms and volume at 0 K. Springs kept the hot anions from pairing. So fast a quench leaves more disorder than a real glass has, and the composition may really crystallise or unmix.", "cell": "Number 6 of 6. One cell's values scatter about the glass's.", "atoms_in_the_cell": {"Ge": 7, "O": 66, "Sn": 26}, "structure": {"method": "A learned potential's quench, last relaxed in r²SCAN+rVV10 by our DFT code.", "cubic_cell_side_angstrom": 10.752, "positions_angstrom": {"Ge": [[1.18, 0.37, 9.59], [10.53, 8.93, 1.62], [3.64, 10.1, 5.67], [5.77, 10.06, 3.34], [5.1, 2.78, 8.95], [8.72, 0.65, 9.15], [9.67, 9.64, 4.58]], "O": [[8.73, 2.47, 8.85], [2.6, 7.07, 4.22], [1.63, 0.21, 7.89], [8.7, 4.5, 0.16], [2.73, 5.94, 9.35], [5.16, 9.65, 10.7], [0.86, 4.46, 0.32], [6.18, 0.52, 4.77], [9.22, 0.41, 3.95], [9.89, 7.57, 6.76], [3.36, 3.28, 5.1], [8.86, 10.63, 7.63], [0.77, 2.25, 6.49], [3.04, 9.17, 2.38], [1.19, 8.1, 0.88], [1.33, 2.19, 9.85], [0.55, 10.51, 2.3], [2.65, 0.41, 4.64], [2.29, 10.7, 0.17], [8.07, 1.91, 6.03], [3.82, 5.65, 6.61], [2.65, 4.68, 2.81], [8.41, 6.72, 4.78], [6.29, 2.1, 7.8], [10.26, 2.46, 1.27], [6.26, 9.38, 7.44], [6.25, 6.86, 6.26], [4.17, 0.64, 6.73], [7.28, 10.64, 9.86], [3.46, 2.94, 8.21], [7.64, 5.32, 2.84], [0.35, 9.81, 5.51], [10.55, 4.85, 3.29], [8.34, 5.37, 8.16], [0.7, 2.35, 3.66], [4.72, 9.22, 4.64], [10.1, 8.35, 3.35], [2.84, 8.48, 9.32], [4.64, 0.35, 2.3], [7.71, 1.91, 0.71], [10.32, 6.37, 9.38], [8.12, 7.99, 8.79], [1.35, 7.15, 7.64], [9.19, 9.88, 1.06], [3.98, 7.08, 0.99], [0.31, 9.24, 9.22], [2.67, 2.24, 1.87], [4.96, 1.88, 10.43], [5.8, 2.83, 2.81], [0.41, 4.15, 8.48], [8.43, 2.7, 3.13], [5.8, 4.39, 9.05], [2.84, 8.85, 6.6], [9.33, 4.27, 6.18], [10.19, 0.78, 10.06], [6.71, 6.99, 10.73], [7.11, 0.02, 2.33], [5.76, 4.66, 1.14], [1.02, 5.07, 5.76], [4.86, 5.69, 3.75], [5.1, 7.22, 8.84], [6.61, 4.01, 5.54], [5.93, 8.37, 2.75], [3.67, 4.17, 0.08], [8.12, 9.35, 5.46], [9.47, 7.18, 1.18]], "Sn": [[4.12, 7.53, 3.07], [1.16, 7.39, 9.76], [4.16, 3.64, 1.98], [10.2, 3.18, 10.12], [9.2, 0.91, 2.04], [7.91, 7.75, 6.74], [6.38, 8.72, 9.4], [10.47, 5.69, 7.32], [7.72, 3.6, 7.35], [2.2, 3.99, 9.5], [7.15, 0.18, 6.58], [4.98, 5.81, 10.39], [2.69, 1.97, 6.43], [6.09, 0.61, 0.69], [2.45, 0.38, 2.6], [6.62, 5.8, 4.62], [0.78, 9.15, 7.26], [9.34, 6.4, 3.03], [3.45, 7.19, 7.69], [6.95, 2.35, 4.4], [8.5, 6.38, 10.12], [10.75, 3.42, 5.11], [7.47, 3.73, 1.6], [3.32, 8.97, 0.42], [1.01, 3.61, 2.14], [2.92, 5.22, 4.9]]}}, "density": {"method": "The volume that VASP's r²SCAN+rVV10 gave after the learned potential's quench.", "known_error": "It was 4% from the measured density (root mean square) in 45 oxide glasses and dense films.", "g_per_cm3": 6.21}, "thermal_conductivity": {"method": "Calculated by the harmonic theory of Allen and Feldman, in r²SCAN+rVV10 without spin, by our plane-wave PAW DFT code. That relaxed the cell's atoms again at its volume, to 0.003 eV/Å, and found its force constants by perturbation theory, at 500 eV and Γ. They were interpolated to 4×4×4 wavevectors, with the long-ranged forces of the Born charges. A mode's diffusivity sums its couplings to the others by the heat flux, and we gave that sum's delta function a Gaussian's standard deviation of 1.1 meV, which is four spacings of the lower half of the modes. The modes have Bose–Einstein statistics, and the structure is frozen at every temperature. Anharmonicity, the long free paths of sound waves, any electrons' heat and a film's interfaces are left out.", "known_error": "It usually reads low, and it failed its check on films. For about 55 bulk oxide glasses at room temperature, it gave a median 0.8 of the measured value, and 0.65 to 1.1 for eight in ten. About a quarter of those were measured as diffusivities, which we multiplied by our own heat capacities. For 19 oxide and nitride films the median was 0.8 too, but that range was 0.5 to 1.6, and it predicted the changes between one laboratory's films no better than assuming none. In–Zn and In–Ga–Zn oxides read 0.45 to 0.75, and no oxide of Hf or Zr could be checked. Other temperatures are nearly unchecked, and the cold values can be much lower still, as Si₃N₄'s was at 100 K.", "cautions": ["Some of these results are doubtful; see the notes after them."], "at_300_k_w_per_m_k": 0.757, "along_x_y_and_z_at_300_k_w_per_m_k": [0.702, 0.813, 0.755], "by_temperature_w_per_m_k": {"100 K": 0.415, "150 K": 0.549, "200 K": 0.643, "250 K": 0.709, "300 K": 0.757, "400 K": 0.816, "500 K": 0.849, "600 K": 0.869}, "notes_on_the_results": {"cautions": ["In this cell, some interpolated modes away from Γ are imaginary, and are left out."]}}, "dielectric_response": {"method": "Perturbation theory in r²SCAN+rVV10 by our DFT code, on a shifted 2×2×2 mesh, with the ions' part from the harmonic modes at Γ. One soft mode can dominate that part in a cell.", "known_error": "These weren't themselves checked against measurements. In 356 oxide cells both constants were a median 2% above those of a method in VASP, whose static constant erred by about 25% against measured oxides. That one was 1.6 to 1.8 times too high for five of nine films with much La or Zr, and only 0.4 to 0.6 of the four highest measured constants, those of Nb₂O₅, SrTa₂O₆, LaLuO₃ and a bismuth borate.", "electronic_dielectric_constant": 4.16, "static_dielectric_constant": 16.0, "mean_born_charges_e": {"Ge": 3.63, "O": -2.02, "Sn": 4.14}}, "run_times": ["r²SCAN+rVV10 relaxation, perturbation theory with a field and Allen–Feldman sums in our DFT code (99 atoms): 723 s on 16 vCPUs (AMD EPYC)."]}